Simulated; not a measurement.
{"formula": "La2Pd4GaSb3", "space_group": "P-4m2", "property": "electric field gradients and quadrupole couplings", "method": {"name": "r²SCAN", "program": "our DFT code", "known_error": "In our tests on 74 crystals, 83 quadrupole couplings of various elements lay typically 10% from the measured ones, and within 25% four times in five, though small ones can be far off."}, "notes": ["The gradients are for atoms at rest. Vzz is the tensor's principal value of largest size. A coupling is the size of eQVzz/h, for the isotope's tabulated quadrupole moment Q (Stone, IAEA, INDC(NDS)-0833, 2021). A site's number counts its element's sites in the structure's order.", "Spin–orbit coupling is left out, which can move the gradients at and beside Sb. In our tests it moved some heavy elements' by next to nothing, and Bi's in Bi₂Se₃ by over half."], "caution": "Some of these results are doubtful; see the notes after them.", "values": {"sites": {"La": {"Vzz_1e21_V_per_m2": -3.25, "asymmetry": 0.72, "isotope": "139La", "quadrupole_coupling_size_MHz": 16.2, "highest_NQR_line_MHz": 3.28}, "Pd1": {"Vzz_1e21_V_per_m2": null}, "Pd2": {"Vzz_1e21_V_per_m2": -0.79, "asymmetry": 0.0, "isotope": "105Pd", "quadrupole_coupling_size_MHz": 12.7, "highest_NQR_line_MHz": 3.8}, "Pd3": {"Vzz_1e21_V_per_m2": 1.66, "asymmetry": 0.66, "isotope": "105Pd", "quadrupole_coupling_size_MHz": 26.4, "highest_NQR_line_MHz": 7.4}, "Ga": {"Vzz_1e21_V_per_m2": -6.39, "asymmetry": 0.0, "isotope": "69Ga", "quadrupole_coupling_size_MHz": 26.4, "highest_NQR_line_MHz": 13.2}, "Sb1": {"Vzz_1e21_V_per_m2": -14.2, "asymmetry": 0.0, "Vzz_axis": "along c", "isotope": "121Sb", "quadrupole_coupling_size_MHz": 186, "highest_NQR_line_MHz": 55.8}, "Sb2": {"Vzz_1e21_V_per_m2": 4.89, "asymmetry": 0.71, "Vzz_axis": "along c (towards a neighbouring Pd)", "isotope": "121Sb", "quadrupole_coupling_size_MHz": 64.2, "highest_NQR_line_MHz": 17.8}}}, "structure": {"cell": {"a": 4.536, "c": 10.675}, "sites": [["La", "2g", 0, 0.5, 0.2488], ["Pd", "1a", 0, 0, 0], ["Pd", "1b", 0.5, 0.5, 0], ["Pd", "2g", 0, 0.5, 0.6212], ["Ga", "1c", 0.5, 0.5, 0.5], ["Sb", "1d", 0, 0, 0.5], ["Sb", "2g", 0, 0.5, 0.8657]], "relaxed_in": "r²SCAN", "starting_structure": "a calculated one from the Alexandria database"}, "ground_state": {"method": "r²SCAN", "program": "our DFT code", "energy_above_hull_meV_per_atom": 15, "magnetic_order": "none"}, "notes_on_the_results": {"notes": ["In 10²¹ V/m², Vzz comes out as −0.19 (asymmetry 0.00) at Pd1. That isn't given as a value, since it changes much with the k-points.", "By Löwdin's projections, Sb1's p orbital along the axis of Vzz holds 1.26 electrons, and the two across it 1.08 each on average; Sb2's p orbital along the axis of Vzz holds 1.16 electrons, and the two across it 1.22 each on average. These counts move charge from anions to cations, so they compare only between sites with like neighbours, and to about 0.03 electron. In our tests an imbalance of under 0.2 electron followed the gradient poorly.", "The gradient at Pd2 and Pd3 is what is left of large parts that cancel. In our repeats of gradients over 0.3 × 10²¹ V/m² that passed our other checks, our DFT code's and VASP's sizes differed by over a quarter at 3 of 36 sites of Pd and 12 of 55 of Pt.", "At La, Pd2, Pd3 and Ga, a coarser mesh of k-points may change the gradient by up to a quarter, or by 0.04 × 10²¹ V/m² where it is small."]}, "run_times": {"this_property": ["Our DFT code, r²SCAN single point with electric field gradients (10 atoms, 1,800 k-points): 33 s on 16 vCPUs (AMD EPYC).", "Our DFT code, r²SCAN single point with electric field gradients (10 atoms, 800 k-points): 62 s on 4 vCPUs (AMD EPYC).", "Our DFT code, r²SCAN single point (10 atoms, 384 k-points): 27 s on 4 vCPUs (AMD EPYC).", "Together these used 15 vCPU-minutes."]}}